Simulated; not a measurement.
{"formula": "Sr2Pt4AgGa3", "space_group": "P-4m2", "property": "orbital make-up of the electronic states", "method": {"name": "r²SCAN, with Löwdin's projections of the states", "program": "our DFT code", "known_error": "In our tests on 61 crystals, our DFT code and VASP agreed within 0.05 eV on a centre and 1 point on a share nine times in ten, but another choice of orbitals often changes a share by 10 to 60% of itself, and typically moves a centre by 0.1 eV, or by 0.3 for an early metal's d and 0.7 for a metal's p."}, "notes": ["Our DFT code projects the states on free atoms' orbitals, made orthogonal by Löwdin's method, and our own script averages over energy, so counts and shares are approximate.", "A shell's centre is the mean energy of the middle 80% of its filled states, over all its element's atoms, and its marks are the means around their 10% and 90% points. Its count includes its share of the bonds, so a formally empty shell has one too.", "Energies are from the Fermi level, and states are counted down to −12 eV, or −17 for Ga 4s and Ga 4p. A shell may have gaps between its marks, so its centre is a mean and needn't be a level. Weight in a distant band can pull a mark far out, and the centre too.", "Densities of states are of both spins, and are converged to about 5%, except beside narrow peaks and in dips. Those at the Fermi level are averaged over about 0.1 eV, so beside a steep edge they take in its tail.", "The rest of the states lies in shells that aren't named, such as most elements' outer s, or in no orbital, as between the atoms. Most metals' empty p shells aren't projected on, so their neighbours' counts and shares take in part of that weight.", "The empty d shell of Sr is projected on for the shares, and not for the counts.", "The d shell of Sr is wide enough to take in part of the neighbours' states, so its weight at the Fermi level can be too high.", "These states are calculated without spin–orbit coupling, which would split Pt 5d."], "structure": {"cell": {"a": 4.237, "c": 11.074}, "sites": [["Sr", "2g", 0, 0.5, 0.2525], ["Pt", "1a", 0, 0, 0], ["Pt", "1b", 0.5, 0.5, 0], ["Pt", "2g", 0, 0.5, 0.6495], ["Ag", "1c", 0.5, 0.5, 0.5], ["Ga", "1d", 0, 0, 0.5], ["Ga", "2g", 0, 0.5, 0.8733]], "relaxed_in": "r²SCAN", "starting_structure": "a calculated one from the Alexandria database"}, "values": {"filled_shells": {"Pt 5d": {"electrons_per_atom": 9.1, "centre_eV": -3.39, "lower_mark_eV": -5.2, "upper_mark_eV": -2.1}, "Ag 4d": {"electrons_per_atom": 9.8, "centre_eV": -4.91, "lower_mark_eV": -5.6, "upper_mark_eV": -2.5}, "Ga 4s": {"electrons_per_atom": 1.4, "centre_eV": -6.71, "lower_mark_eV": -8.7, "upper_mark_eV": -1.5}, "Ga 4p": {"electrons_per_atom": 2.3, "centre_eV": -3.39, "lower_mark_eV": -5.9, "upper_mark_eV": -0.5}}, "states_at_the_fermi_level_per_eV_per_atom": 0.43, "mean_states_per_eV_per_atom_in_ranges_from_the_fermi_level": {"−1.5 to 0 eV": 0.31, "−0.3 to 0 eV": 0.38, "0 to 0.3 eV": 0.46, "0 to 1.5 eV": 0.45}, "shares_at_the_fermi_level_percent": {"Ga 4p": 34, "Pt 5d": 25, "Sr 4d": 17, "Ga 4s": 7, "Ag 4d": 2, "the rest": 15}, "states_at_the_fermi_level_per_eV_per_atom_of_its_element": {"Sr 4d": 0.38, "Pt 5d": 0.27, "Ag 4d": 0.075, "Ga 4s": 0.11, "Ga 4p": 0.5}}, "ground_state": {"method": "r²SCAN", "program": "our DFT code", "energy_above_hull_meV_per_atom": 42, "magnetic_order": "none"}, "notes_on_the_results": {"notes": ["Within 1.5 eV of the Fermi level the density of states, per eV and atom and averaged over about 0.1 eV, is highest (0.51) at +1.30 eV. Within 1.5 eV of the Fermi level it is lowest (0.22) at −0.70 eV."]}, "run_times": {"this_property": ["Our DFT code, r²SCAN single point with density of states, 2 runs (10 atoms, 324 k-points, 1,536-point k-mesh for the density of states): 39 to 44 s each on 16 vCPUs (AMD EPYC).", "Of these, the runs added for the analysis of the shells (methods run: r²SCAN) used 10 vCPU-minutes.", "Of these, the runs added for the analysis of the Fermi level (methods run: r²SCAN) used 12 vCPU-minutes.", "A calculation may also rest on runs that weren't added for it."]}}